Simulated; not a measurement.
{"material": "amorphous La₅₃Si₃₀Ta₁₇ oxide", "nominal_atomic_percent": {"La": 18.79, "O": 64.54, "Si": 10.64, "Ta": 6.03}, "how_its_cells_were_made": "The learned potential PET-MAD-S 1.6 cooled 6 melts of about 100 atoms (starting temperature 3800 to 4100 K) at 84 to 91 K/ps, with its pressure corrected to DFT's, to 45% of their starting temperature, and then to 300 K in a few ps. VASP, in r²SCAN+rVV10 without spin, then relaxed each glass's atoms and volume at 0 K. Springs kept the hot anions from pairing. So fast a quench leaves more disorder than a real glass has, and the composition may really crystallise or unmix.", "cell": "Number 5 of 6. One cell's values scatter about the glass's.", "atoms_in_the_cell": {"La": 20, "O": 67, "Si": 11, "Ta": 6}, "structure": {"method": "A learned potential's quench, last relaxed in r²SCAN+rVV10 by our DFT code.", "cubic_cell_side_angstrom": 11.62, "positions_angstrom": {"La": [[4.09, 5.81, 7.8], [9.97, 3.48, 1.44], [10.69, 5.79, 4.32], [0.07, 6.7, 7.8], [6.94, 4.31, 10.43], [7.17, 1.56, 7.68], [6.27, 1.7, 1.46], [11.3, 2.93, 9.22], [7.45, 6.62, 1.63], [2.49, 0.73, 7.8], [7.8, 6.82, 7.2], [3.56, 4.54, 3.41], [11.01, 2.02, 4.96], [9.96, 9.33, 5.48], [7.46, 3.88, 4.05], [5.1, 11.0, 10.45], [1.72, 8.86, 3.08], [8.45, 9.77, 9.23], [2.57, 2.27, 0.03], [5.7, 10.02, 6.58]], "O": [[1.47, 6.46, 0.38], [5.74, 5.78, 3.57], [5.51, 7.39, 6.09], [6.04, 8.31, 2.84], [9.82, 3.57, 3.8], [10.67, 7.41, 11.32], [4.05, 7.68, 9.83], [6.4, 8.79, 10.34], [8.24, 4.87, 6.09], [9.8, 2.13, 11.07], [8.98, 0.6, 9.07], [6.15, 6.44, 8.97], [8.84, 5.54, 11.33], [3.27, 7.01, 3.7], [10.47, 9.7, 7.86], [3.44, 3.17, 7.75], [7.97, 1.25, 3.17], [5.03, 0.26, 3.37], [6.08, 2.63, 5.69], [5.83, 6.37, 11.49], [1.4, 10.07, 8.03], [9.09, 7.29, 9.22], [1.17, 2.26, 6.55], [4.55, 1.26, 9.06], [1.16, 7.92, 9.8], [4.46, 9.39, 4.41], [11.57, 8.14, 4.18], [6.62, 11.0, 8.53], [0.89, 11.0, 3.32], [2.52, 10.35, 10.49], [1.67, 5.04, 7.65], [10.02, 7.15, 6.29], [8.6, 8.7, 1.06], [7.91, 9.07, 6.86], [10.92, 5.46, 9.58], [5.23, 2.88, 3.18], [11.5, 10.53, 10.17], [10.32, 10.93, 1.84], [11.43, 1.69, 2.45], [3.69, 9.76, 1.69], [11.53, 5.23, 2.06], [8.12, 10.27, 3.52], [1.01, 0.05, 0.72], [9.67, 0.07, 4.95], [4.42, 0.96, 0.37], [9.0, 2.39, 6.32], [2.41, 4.28, 1.45], [5.89, 3.51, 8.44], [8.5, 11.37, 11.47], [8.65, 3.78, 8.53], [8.63, 6.0, 3.37], [7.03, 0.11, 5.47], [2.57, 7.67, 7.48], [6.5, 10.7, 1.38], [4.05, 10.06, 8.34], [11.58, 0.58, 8.03], [3.2, 2.58, 4.86], [0.91, 9.05, 0.54], [10.72, 4.31, 6.89], [4.31, 0.38, 6.15], [0.43, 3.86, 11.52], [4.22, 3.63, 10.37], [3.68, 5.03, 5.76], [1.67, 1.93, 9.68], [7.49, 3.82, 1.41], [1.15, 4.43, 4.74], [7.17, 1.83, 10.64]], "Si": [[8.65, 1.13, 10.56], [4.49, 2.88, 8.96], [5.64, 7.37, 10.24], [0.09, 0.14, 2.15], [9.17, 3.87, 6.99], [0.63, 7.65, 11.31], [11.56, 10.69, 8.5], [8.17, 0.13, 4.33], [9.82, 6.37, 10.35], [1.03, 4.97, 0.93], [1.11, 10.45, 11.26]], "Ta": [[2.74, 8.85, 8.88], [4.81, 1.62, 4.81], [8.51, 10.38, 1.57], [5.0, 7.39, 4.25], [5.14, 10.1, 2.67], [2.12, 3.87, 6.23]]}}, "density": {"method": "The volume that VASP's r²SCAN+rVV10 gave after the learned potential's quench.", "known_error": "It was 4% from the measured density (root mean square) in 45 oxide glasses and dense films.", "g_per_cm3": 5.55}, "thermal_conductivity": {"method": "Calculated by the harmonic theory of Allen and Feldman, in r²SCAN+rVV10 without spin, by our plane-wave PAW DFT code. That relaxed the cell's atoms again at its volume, to 0.003 eV/Å, and found its force constants by perturbation theory, at 500 eV and Γ. They were interpolated to 4×4×4 wavevectors, with the long-ranged forces of the Born charges. A mode's diffusivity sums its couplings to the others by the heat flux, and we gave that sum's delta function a Gaussian's standard deviation of 0.98 meV, which is four spacings of the lower half of the modes. The modes have Bose–Einstein statistics, and the structure is frozen at every temperature. Anharmonicity, the long free paths of sound waves, any electrons' heat and a film's interfaces are left out.", "known_error": "It usually reads low, and it failed its check on films. For about 55 bulk oxide glasses at room temperature, it gave a median 0.8 of the measured value, and 0.65 to 1.1 for eight in ten. About a quarter of those were measured as diffusivities, which we multiplied by our own heat capacities. For 19 oxide and nitride films the median was 0.8 too, but that range was 0.5 to 1.6, and it predicted the changes between one laboratory's films no better than assuming none. In–Zn and In–Ga–Zn oxides read 0.45 to 0.75, and no oxide of Hf or Zr could be checked. Other temperatures are nearly unchecked, and the cold values can be much lower still, as Si₃N₄'s was at 100 K.", "at_300_k_w_per_m_k": 0.588, "along_x_y_and_z_at_300_k_w_per_m_k": [0.593, 0.632, 0.54], "by_temperature_w_per_m_k": {"100 K": 0.34, "150 K": 0.441, "200 K": 0.509, "250 K": 0.556, "300 K": 0.588, "400 K": 0.629, "500 K": 0.653, "600 K": 0.667}}, "dielectric_response": {"method": "Perturbation theory in r²SCAN+rVV10 by our DFT code, on a shifted 2×2×2 mesh, with the ions' part from the harmonic modes at Γ. One soft mode can dominate that part in a cell.", "known_error": "These weren't themselves checked against measurements. In 356 oxide cells both constants were a median 2% above those of a method in VASP, whose static constant erred by about 25% against measured oxides. That one was 1.6 to 1.8 times too high for five of nine films with much La or Zr, and only 0.4 to 0.6 of the four highest measured constants, those of Nb₂O₅, SrTa₂O₆, LaLuO₃ and a bismuth borate.", "electronic_dielectric_constant": 3.57, "static_dielectric_constant": 15.7, "mean_born_charges_e": {"La": 4.08, "O": -2.22, "Si": 3.28, "Ta": 5.16}}, "run_times": ["r²SCAN+rVV10 relaxation, perturbation theory with a field and Allen–Feldman sums in our DFT code (104 atoms): 731 s on 16 vCPUs (AMD EPYC)."]}